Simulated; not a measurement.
{"formula": "Mg2TiO4", "space_group": "P4_122", "property": "point defect", "of": {"defect": "O vacancy", "site": ["O", "8d", 0.0266, 0.2627, 0.7523]}, "method": {"name": "HSE06 supercell at one k-point, with the atoms held where r²SCAN left them after a search in PBEsol, and corrected for its size", "program": "VASP 6.6.1, with our DFT code for the band gap and the permittivities, and pydefect 0.10.1 for the correction", "known_error": "Seven anion vacancies' levels were 0.5 eV from measured ones on average."}, "notes": ["Only the nearest neighbours are listed, so longer bonds may be left out.", "In such a compound of Ti, HSE06's gap may be too wide as well as too narrow, and the levels' depths err with it.", "The remaining notes are on the crystal's structure and ground state.", "In a wide-gap oxide of Ti, V, Nb, Ta, Mo or W, the gap in r²SCAN is typically 0 to 15% below the measured edge of absorption, by our tests."], "caution": "Some of these results are doubtful; see the notes after them.", "values": {"host_band_gap_eV": 5.23, "stable_charges": [2, 1, 0], "further_charges_may_be_stable": true, "transition_levels": [{"charges": "+2/+1", "above_valence_band_eV": 3.8, "below_conduction_band_eV": 1.44}, {"charges": "+1/0", "above_valence_band_eV": 4.05, "below_conduction_band_eV": 1.18}]}, "structure": {"cell": {"a": 5.978, "c": 8.396}, "sites": [["Mg", "4a", 0, 0.2485, 0], ["Mg", "4c", 0.2521, 0.2521, 0.375], ["Ti", "4b", 0.5, 0.2365, 0], ["O", "8d", 0.0266, 0.2627, 0.7523], ["O", "8d", 0.2607, 0.4831, 0.9834]], "relaxed_in": "r²SCAN", "starting_structure": "a calculated one from the Materials Cloud three-dimensional crystals database, as copied in the data set Massive Atomic Diversity"}, "ground_state": {"method": "r²SCAN", "program": "our DFT code", "energy_above_hull_meV_per_atom": 5, "magnetic_order": "none"}, "notes_on_the_results": {"notes": ["Charges from +2 to 0 were calculated, in a supercell of 112 atoms whose images lie 11.9 Å apart. There, at one mean-value k-point, away from Γ, VASP relaxed eight defect structures with PBEsol, and then, with r²SCAN, the best at each charge that the defect held. A relaxation stops, often at its first step in the second functional, once it is predicted to gain under 4 meV more in the first or 8 meV in the second, and that gain is counted. One that runs out of steps may have up to 50 meV left. The size correction (after Kumagai and Oba) uses a static permittivity of 13.0 to 18.7 by axis. Of two sites it is on the one that is lowest at a charge of +2, by 0.03 eV in PBEsol. Its other charges were started only there, and on another site its levels may differ.", "VASP then ran HSE06 on three of the defect's structures and on the perfect cell, with the atoms held. Those are the states that were stable in r²SCAN or might become so, and the hybrid hasn't tested any other charge. The valence-band top is the perfect cell's highest level, moved by r²SCAN's step from its k-point to the true top, and the gap of 5.2 eV is HSE06's by our DFT code.", "As the Fermi level rises through the gap, the defect's charge goes from +2 to +1, then 0. (+2/+1) lies 3.80 eV above the valence-band top and 1.44 eV below the conduction-band bottom. (+1/0) lies 4.05 eV above the valence-band top and 1.18 eV below the conduction-band bottom. No negative state was found to be stable in the gap.", "Counting from the valence-band top, the study from r²SCAN's energies, in the same gap, has (+2/+1) at 3.70 eV; (+1/0) at 4.06 eV.", "At a charge of +2, one Mg atom nearby moves 1.0 Å away from the site, and then has 3 O at 1.93 Å. At a charge of +1, with one unpaired electron and 41% of the atoms' spin on one Ti, its nearest Ti (at first 1.89 Å away) moves about 0.2 Å outwards, and its 3 nearest Mg (at first 1.98 to 2.09 Å away) move about 0.1 Å outwards. At a charge of 0, its nearest Ti (at first 1.89 Å away) moves about 0.05 Å outwards, and its 3 nearest Mg (at first 1.98 to 2.09 Å away) move by under 0.05 Å on average.", "No run was made at a negative charge, since the search stops where PBEsol shows no level of the defect's own for more electrons, so such a state isn't ruled out."]}, "run_times": {"this_property": ["Our DFT code, r²SCAN single point (28 atoms, 36 k-points): 13 s on 4 vCPUs (AMD EPYC).", "Our DFT code, HSE06 single point (28 atoms, 32 k-points): 52 s on 16 vCPUs (AMD EPYC).", "Our DFT code, r²SCAN single point with band energies (28 atoms, 64 k-points, bands at 4 k-points): 22 s on 4 vCPUs (AMD EPYC).", "Our DFT code, r²SCAN DFPT Γ-point phonons, permittivity and Born charges with their ground state (28 atoms, 36 k-points, further k-points of its own for the field's response): 76 s on 16 vCPUs (AMD EPYC).", "pydefect, finite-size charge corrections, 9 runs: 2 to 3 s each on 4 vCPUs, summing to 21 s.", "Its runs, timed or not, include those on the perfect crystal, and the semilocal search for the defect's structures."]}}